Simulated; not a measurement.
{"formula": "Sr3GeN", "space_group": "Pm-3m", "property": "orbital make-up of the electronic states", "method": {"name": "r²SCAN+rVV10, with Löwdin's projections of the states", "program": "our DFT code", "known_error": "In our tests on 61 crystals, our DFT code and VASP agreed within 0.05 eV on a centre and 1 point on a share nine times in ten, but another choice of orbitals often changes a share by 10 to 60% of itself, and typically moves a centre by 0.1 eV, or by 0.3 for an early metal's d and 0.7 for a metal's p."}, "notes": ["Our DFT code projects the states on free atoms' orbitals, made orthogonal by Löwdin's method, and our own script averages over energy, so counts and shares are approximate.", "A shell's centre is the mean energy of the middle 80% of its filled states, over all its element's atoms, and its marks are the means around their 10% and 90% points. Its count includes its share of the bonds, so a formally empty shell has one too.", "What a shell has below the lowest energy that is counted, as in the 2s bands of N, O and F, is left out, so its count can be short.", "Energies are from the Fermi level, and states are counted down to −12 eV, or −17 for Ge 4s. A shell may have gaps between its marks, so its centre is a mean and needn't be a level. Weight in a distant band can pull a mark far out, and the centre too.", "Densities of states are of both spins, and are converged to about 5%, except beside narrow peaks and in dips. Those at the Fermi level are averaged over about 0.1 eV, so beside a steep edge they take in its tail.", "The rest of the states lies in shells that aren't named, such as most elements' outer s, or in no orbital, as between the atoms. Most metals' empty p shells aren't projected on, so their neighbours' counts and shares take in part of that weight.", "The empty d shell of Sr is projected on for the shares, and not for the counts.", "The d shell of Sr is wide enough to take in part of the neighbours' states, so its weight at the Fermi level can be too high."], "caution": "The crystal's structure or ground state is in some doubt; see the notes after the results.", "structure": {"cell": {"a": 5.128}, "sites": [["Sr", "3c", 0, 0.5, 0.5], ["Ge", "1a", 0, 0, 0], ["N", "1b", 0.5, 0.5, 0.5]], "relaxed_in": "r²SCAN+rVV10", "starting_structure": "a calculated one from the Alexandria database"}, "values": {"filled_shells": {"Ge 4s": {"electrons_per_atom": 1.8, "centre_eV": -6.98, "lower_mark_eV": -7.2, "upper_mark_eV": -6.6}, "Ge 4p": {"electrons_per_atom": 3.9, "centre_eV": -0.58, "lower_mark_eV": -1.6, "upper_mark_eV": -0.1}, "N 2p": {"electrons_per_atom": 4.8, "centre_eV": -0.96, "lower_mark_eV": -1.9, "upper_mark_eV": -0.3}}, "states_at_the_fermi_level_per_eV_per_atom": 0.78, "mean_states_per_eV_per_atom_in_ranges_from_the_fermi_level": {"−1.5 to 0 eV": 1.11, "−0.3 to 0 eV": 1.28, "0 to 0.3 eV": 0.51, "0 to 1.5 eV": 0.14}, "shares_at_the_fermi_level_percent": {"Ge 4p": 52, "Sr 4d": 33, "N 2p": 12, "the rest": 3}, "states_at_the_fermi_level_per_eV_per_atom_of_its_element": {"Sr 4d": 0.43, "Ge 4s": 0.008, "Ge 4p": 2.04, "N 2p": 0.45}}, "ground_state": {"method": "r²SCAN+rVV10", "program": "our DFT code", "energy_above_hull_meV_per_atom": 48, "magnetic_order": "ferromagnetic"}, "notes_on_the_results": {"notes": ["Within 1.5 eV of the Fermi level the density of states, per eV and atom and averaged over about 0.1 eV, is highest (2.14) at −0.40 eV. It stays above half of that from −0.78 to −0.08 eV. Unaveraged, it is under 0.002, as in a gap or a very light band, from about +0.98 to +1.28 eV.", "The remaining notes are on the crystal's structure and ground state.", "DFT often gives a metal weak moments that the real one lacks, so this one's may not be real."]}, "run_times": {"this_property": ["Our DFT code, r²SCAN+rVV10 single point with density of states, 2 runs (5 atoms, 7×7×7 k-mesh, 13×13×13 k-mesh for the density of states, spin-polarised): 14 to 24 s each on 16 vCPUs (AMD EPYC).", "Of these, the runs added for the analysis of the shells (methods run: r²SCAN+rVV10) used 6.4 vCPU-minutes.", "Of these, the runs added for the analysis of the Fermi level (methods run: r²SCAN+rVV10) used 3.7 vCPU-minutes.", "A calculation may also rest on runs that weren't added for it."]}}